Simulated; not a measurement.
{"formula": "CsCuRhBr6", "space_group": "C2", "property": "band gap", "method": {"name": "HSE06, without phonons or spin–orbit coupling", "program": "dft", "known_error": "In our tests on 44 magnetic insulators of 3d metals, HSE06 missed the measured gap, mostly an edge of absorption, by 0.7 eV on average, and was usually too wide."}, "notes": ["The least direct gap is taken within one spin.", "HSE06's band edges were sought on its k-mesh, at points where the ground state's bands lie at or near their edges, and where its own levels pointed to a narrower gap. So a place that symmetry doesn't fix is usually taken from those bands, and is only rough.", "Coordinates of k are in the reciprocal axes of the conventional cell.", "The remaining notes are on the crystal's structure and ground state.", "r²SCAN binds monovalent Cu in halides too weakly against divalent Cu and the metal, by 0.3 to 0.5 eV for each Cu atom in our tests against measurement. So it makes the real CuCl, CuBr and CuI unstable, and halides with less Cu too stable.", "r²SCAN+rVV10 can choose the wrong magnetic order, or give one to a crystal that really has none."], "caution": "The crystal's structure or ground state is in some doubt; see the notes after the results.", "structure": {"cell": {"a": 6.423, "b": 11.398, "c": 8.174, "beta": 90.47}, "sites": [["Cs", "2a", 0, 0, 0], ["Cu", "2b", 0, 0.66, 0.5], ["Rh", "2b", 0, 0.3219, 0.5], ["Br", "4c", 0.147, 0.4791, 0.3286], ["Br", "4c", 0.1844, 0.1698, 0.3355], ["Br", "4c", 0.1931, 0.8102, 0.3126]], "relaxed_in": "r²SCAN+rVV10", "starting_structure": "a calculated one from the Alexandria database"}, "values": {"band_gap_eV": 1.8, "gap_type": "indirect", "valence_top_at": "Γ", "conduction_bottom_at": "near k = (0.42, 0, 0.37)", "least_direct_gap_eV": 1.86, "least_direct_gap_at": "near k = (0.42, 0, 0.37)", "sizes_of_the_largest_moments_within_atomic_spheres_μB": {"Cu": 0.61}}, "ground_state": {"method": "r²SCAN+rVV10", "program": "dft", "energy_above_hull_meV_per_atom": 83, "band_gap_eV": 0.38, "magnetic_order": "ferromagnetic", "kind_of_order_is_decided_in_this_method": false}, "notes_on_the_results": {"notes": ["Both edges belong to the minority spin.", "The remaining notes are on the crystal's structure and ground state.", "The crystal's relaxation began in space group P312 with 9 atoms in the primitive cell, and didn't keep that symmetry.", "The magnetic order is undecided, since the lowest states are too close to rank with confidence."]}, "run_times": {"this_property": ["HSE06 single point with band energies (9 atoms, 24 k-points, bands at 4 k-points, spin-polarised): 62 s on 16 vCPUs (Intel Xeon)."]}}